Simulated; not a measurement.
{"what": "The passage of one Ta atom through monolayer 1H-WS₂ with one W vacancy.", "series": ["Metals through monolayer 1H-WS₂ with one W vacancy (the metal changes)", "Ta through openings in monolayer 1H-WS₂ (the opening changes)", "Ta through sheets with one metal vacancy (the sheet changes)"], "method": "Plane-wave PAW DFT in our DFT code, with a smooth cutoff about 330 eV, Gaussian smearing of 0.01 eV, a dipole correction and a search for lower electronic states at each minimum and top. Structures, and every value that names no other method, are from r²SCAN+rVV10 on Γ alone, at its own lattice constant. The values of HSE06+rVV10, rev-vdW-DF2, RPBE are single points at those structures, and not their own minima or saddles. HSE06's rVV10 has our DFT code's own fitted damping. RPBE has no dispersion. Each value under energies includes the change that r²SCAN+rVV10 gave on a Γ-centred 3×3 k-mesh. The periodic cell is neutral, with one guest, and the sheet free-standing, with no substrate, metal film or field. Energies are static, with no zero-point or thermal terms, and with collinear spin and no spin–orbit coupling.", "search": "The learned potential PET-MAD-S 1.6 proposed the structures: it dropped the atom on up to ten spots of each face (or of one, where they're alike) and put it at 16 random places in the sheet, all within 2.4 Å of the defect's middle. The minima and tops given here were then relaxed in r²SCAN+rVV10, with every atom free and the cell fixed, the tops by a climbing elastic band. The atom was also dropped into the widest channel in r²SCAN+rVV10 itself. The path is the lowest over all those hops, which may be joined through copies by symmetry. Hops that looked far lower than the highest weren't climbed. No path was tried on which the atom stays behind in place of one of the sheet's, so a lower route may exist.", "lab_check": "The barriers are unchecked, as we found no measured one for a metal's passage through a known opening. Against related measurements, mostly on supported sheets or bulk crystals, r²SCAN+rVV10 missed two of our marks. Taking a top under the free atom's energy plus 0.3 eV as passable, it gave 4 of 5 reported outcomes (3 of them inferred with DFT's help), but not the only one that was blocked, Au at bilayer silica. For K on graphene it gave a binding 46% (0.46 eV) stronger, and a height just over 7% lower, than those on graphite, against marks of 25% and 7%. It met our marks on 6 bond lengths in graphene's holes (1.2% off on average; 4 are EXAFS fits of N-doped carbon powders) and on adatoms' sites and magnetism (5 of 6 right, but not Co's site).", "known_errors": "The search can miss a lower path or minimum. A second one, with other random starts and twice the effort, moved 5 of 58 random cases' barriers by over 0.1 eV: one down by 0.4 eV (53%), and four up by 8 to 14%. Another learned potential led DFT to a barrier over 0.1 eV lower in 2 of 27 (by 4 to 5%), and to such a deeper minimum in 1 of 28 (by 7% of its binding). Cells about twice as large moved 10 barriers by 0.05 eV on average (1.5% of their mean, but 45% of the smallest), and their binding energies by up to 7%, though the cases that depend most on the k-mesh weren't among them. In 4 cases VASP, on the same structures, differed by up to 0.02 eV in the barrier (at most 8%) and up to 0.13 eV in the binding energy (29% of that one).", "definitions": "A minimum counts if the guest has pulled none of the sheet's atoms from its place and lies within 3.2 Å of the defect's axis, or else only where no other was found. A landing is the lowest such one that an atom dropped from that side relaxed into, which can lie within the sheet, or at which the proposed paths stopped at over 2.1 Å from the middle on that side, if the way from there has the same top. A barrier is the path's top over that landing, so it leaves out the energy to get away again afterwards. The binding energy is the free atom's and the empty sheet's, less that of the deepest minimum that counts, which needn't lie on the path. A height is over the sheet's middle plane, as that lies about the atom. The solid metal is bcc Ta.", "empty_sheet": {"cell": "W26S54", "unstrained_lattice_constant_A": 3.17, "faces_are_alike": true, "widest_straight_channel_radius_to_the_nuclei_A": 1.91, "cell_moment_muB": {"r²SCAN+rVV10": 0.0, "HSE06+rVV10": 0.0, "rev-vdW-DF2": 0.0, "RPBE": 0.0}, "highest_filled_and_lowest_empty_level_from_the_upper_vacuum_eV": {"r²SCAN+rVV10": [-5.85, -5.22], "HSE06+rVV10": [-6.18, -5.13]}, "about": "This is the lowest form that was found from starts near the plain cut. One whose atoms have hopped to other sites could be lower.", "largest_move_as_the_opening_relaxed_A": 0.09}, "free_atom_moment_muB": {"r²SCAN+rVV10": 3.0, "HSE06+rVV10": 3.0, "rev-vdW-DF2": 3.0, "RPBE": 3.0}, "outcome": "From above the atom relaxes as far as it does from below, so no barrier was found on the way in. What holds it back is the depth of its minimum. In r²SCAN+rVV10 the opening holds the atom 13.4 eV more tightly than the perfect sheet does, so getting away costs more than passing.", "energies": {"barrier_from_above_eV": {"r²SCAN+rVV10": 0.0}, "binding_energy_eV": {"r²SCAN+rVV10": 15.72, "HSE06+rVV10": 16.43, "rev-vdW-DF2": 15.23, "RPBE": 14.19}, "deepest_minimum_over_the_solid_metal_eV": {"r²SCAN+rVV10": -7.41}, "deepest_minimum_over_an_adatom_on_the_perfect_sheet_eV": {"r²SCAN+rVV10": -13.37, "HSE06+rVV10": -14.26, "rev-vdW-DF2": -12.99, "RPBE": -12.65}}, "agreement": {"binding_energy": "The 4 functionals span 2.24 eV (14% of r²SCAN+rVV10's value), and agree on the sign."}, "landing_from_above": {"height_A": 0.0, "nearest_neighbours_A": {"S": [2.43, 2.43, 2.45, 2.45, 2.45, 2.45], "W": [3.16, 3.16, 3.18, 3.18, 3.24, 3.24]}, "guest_hirshfeld_moment_muB": 0.09, "guest_bader_charge_e": 1.85, "largest_move_of_a_sheet_atom_A": 0.08, "cell_moment_muB": {"r²SCAN+rVV10": 1.0, "HSE06+rVV10": 1.0, "rev-vdW-DF2": 1.0, "RPBE": 1.0}, "highest_filled_and_lowest_empty_level_from_the_upper_vacuum_eV": {"r²SCAN+rVV10": [-5.91, -5.76], "HSE06+rVV10": [-6.16, -5.77]}}, "structures": {"about": "Cartesian positions in Å, from r²SCAN+rVV10, of the guest and of 24 of the sheet's atoms about its way.", "cell": [[14.265, 8.236, 0.0], [-14.265, 8.236, 0.0], [0.0, 0.0, 17.0]], "empty": ["W 3.18 -0.07 0.00", "S -3.12 1.80 1.54", "S -3.12 1.80 -1.54", "S 1.66 -0.96 1.56", "S 1.66 -0.96 -1.56", "W -1.53 2.79 0.00", "S 0.00 1.92 1.56", "S 0.00 1.91 -1.56", "W 1.53 2.79 0.00", "S 3.12 1.80 1.54", "S 3.12 1.80 -1.54", "W -1.65 -2.72 0.00", "S 0.00 -3.61 1.54", "S 0.00 -3.61 -1.54", "W 1.65 -2.72 0.00", "S 3.21 -3.69 1.56", "S 3.21 -3.69 -1.56", "S -3.21 -3.69 1.56", "S -3.21 -3.69 -1.56", "S -4.80 -0.94 1.56", "S -4.80 -0.94 -1.56", "W -3.18 -0.07 0.00", "S -1.66 -0.96 1.56", "S -1.66 -0.96 -1.56"], "landing_from_above": ["Ta -0.03 -0.02 0.00", "W 3.21 -0.02 0.00", "S -3.18 1.83 1.56", "S -3.18 1.83 -1.56", "S 1.62 -0.93 1.57", "S 1.62 -0.93 -1.57", "W -1.59 2.76 0.00", "S 0.00 1.87 1.57", "S 0.00 1.87 -1.57", "W 1.59 2.79 0.00", "S 3.16 1.83 1.55", "S 3.16 1.83 -1.55", "W -1.59 -2.76 0.00", "S 0.00 -3.67 1.56", "S 0.00 -3.67 -1.56", "W 1.59 -2.76 0.00", "S 3.18 -3.67 1.56", "S 3.18 -3.67 -1.56", "S -3.18 -3.67 1.56", "S -3.18 -3.67 -1.56", "S -4.77 -0.92 1.56", "S -4.77 -0.92 -1.56", "W -3.19 0.01 0.00", "S -1.62 -0.94 1.58", "S -1.62 -0.94 -1.58"]}, "run_times": ["relaxation with r²SCAN+rVV10 in our DFT code (3 atoms): 5 s on 8 vCPUs (AMD EPYC).", "starting structures, relaxed by the learned potential PET-MAD-S 1.6 (80 atoms): 46 s on 4 vCPUs (AMD EPYC).", "r²SCAN+rVV10 relaxations in our DFT code, with searches for lower electronic states, 24 runs (80 to 81 atoms): 65 to 426 s each on 16 vCPUs (AMD EPYC, Intel Xeon).", "a search for resting places and paths, by the learned potential PET-MAD-S 1.6 (81 atoms): 134 s on 8 vCPUs (AMD EPYC).", "single points in our DFT code, with searches for lower electronic states, by r²SCAN+rVV10, rev-vdW-DF2, RPBE, 3 runs (1 to 81 atoms): 50 to 416 s each on 16 vCPUs (AMD EPYC).", "HSE06+rVV10 single point in our DFT code, started from r²SCAN+rVV10's, with searches for lower electronic states, 3 runs (1 to 81 atoms): 14 to 31 s each on one H200.", "r²SCAN+rVV10 relaxation of the solid metal in our DFT code (1 atoms): 18 s on 8 vCPUs (AMD EPYC)."]}